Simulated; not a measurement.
{"formula": "LuCu2O4", "space_group": "I4_1/a", "property": "surface energy and band edges", "of": {"face": "(1 1 0)", "terminations": ["O, with 2 Cu at 0.72 Å beneath it as cut", "O, with Lu at 0.54 Å beneath it as cut"]}, "method": {"name": "r²SCAN on a slab, with HSE06 for the band edges that are marked so", "program": "dft", "known_error": "Magnets with a gap are untested, and on ten faces of other crystals ionisation energies were on average 0.8 eV too low in r²SCAN and 0.4 eV off in HSE06, and up to 1.7 and 1.1 too low."}, "notes": ["The slab was started in the crystal's magnetic order, and no other was tried at the face.", "The band edges given are the crystal's own.", "The surface stress is rough: in our test on one face of a metal, it went from 0.8 to 1.9 N/m with the mesh and the thickness.", "The moments are sizes, for each element's outermost atoms, however deep those lie. Each is within a sphere whose radius is about 0.4 of its atom's shortest bond, so a change in that bond at the face changes the value by that alone.", "The cut isn't flat, but goes round some atoms.", "The cut breaks 15.8 Lu–O (2.31 to 2.36 Å) and 5.3 Cu–O (1.83 to 1.94 Å) bonds per nm², for the two new faces together.", "The slab's two sides differ, so its energy and stress are their means, and any pair of numbers is in the order of the terminations.", "The slab's atoms weren't shaken in DFT, so any distortion that orders the orbitals at the face may have been missed. In our tests with a U on six faces whose ions have a choice of orbitals, shaking lowered two surface energies, by 12 and 23%.", "The slab is bare and stoichiometric. A learned potential (PET-OMat) chose its cut and starting positions, from which r²SCAN relaxed it, with its middle held. A reconstruction may have been missed.", "The remaining notes are on the crystal's structure and ground state.", "r²SCAN can choose the wrong magnetic order, or give one to a crystal that really has none."], "caution": "Some of these results are doubtful; see the notes after them.", "values": {"mean_surface_energy_J_per_m2": 1.64, "ionisation_energy_eV": [5.82, 5.61], "electron_affinity_eV": [5.44, 5.23], "ionisation_energy_hse06_eV": [6.95, 6.67], "electron_affinity_hse06_eV": [5.11, 4.83], "work_function_eV": [5.61, 5.4], "mean_tensile_surface_stress_averaged_over_directions_N_per_m": 1.1, "outer_atoms_move_out_from_slab_middle_A": [{"O": 0.16}, {"O": -0.25}], "moment_within_spheres_of_topmost_atoms_μB": [{"Cu": 0.4}, {"Cu": 0.15}], "their_moment_within_spheres_in_the_crystal_μB": [{"Cu": {"least": 0.02, "greatest": 0.57}}, {"Cu": {"least": 0.02, "greatest": 0.57}}]}, "structure": {"origin_choice": 2, "cell": {"a": 5.569, "c": 9.492}, "sites": [["Lu", "4a", 0, 0.25, 0.125], ["Cu", "8d", 0, 0, 0.5], ["O", "16f", 0.1486, 0.0455, 0.3224]], "relaxed_in": "r²SCAN", "starting_structure": "a calculated one from the Materials Project", "slab": {"atoms": 70, "thickness_A": 19.4, "surface_cell": {"a": 6.21, "b": 6.21, "gamma": 99.7}}}, "ground_state": {"method": "r²SCAN", "program": "dft", "energy_above_hull_meV_per_atom": 0, "magnetic_order": "antiferromagnetic"}, "notes_on_the_results": {"notes": ["Those differ slightly, which adds to the error of any difference between the runs, and can by itself fail a check.", "The slab has no gap. That may be because its faces have states of their own or charge passes between them, but also because its d or f electrons have filled other orbitals than in the crystal, so all its values are doubtful.", "HSE06 was run on a mesh that is coarse for a slab with no gap, so its band edges are less sure.", "The remaining notes are on the crystal's structure and ground state.", "In its magnetic order, a distortion strains the crystal by up to 1.8% and shifts atoms by up to 0.05 Å, which is averaged out in the structure that is given.", "Without a U, the gap in r²SCAN of a compound with moments on an open d shell can be several times too narrow."]}, "run_times": {"this_property": ["The learned potential PET-OMat, first guess at the structure, which DFT may not use (14 atoms): 7 s on 4 vCPUs (Intel Xeon).", "The learned potential PET-OMat, screening and relaxations of candidate slabs, 3 runs (at most 96 atoms): from 96 s (1 face) to 5.7 min (12 faces) on 16 vCPUs (AMD EPYC), summing to 9.3 min.", "r²SCAN single point, 21 runs (spin-polarised): from 15 s (14 atoms, 225 k-points) to 17 min (70 atoms, 90 k-points, cell with vacuum) on 16 vCPUs (AMD EPYC), summing to 92 min.", "r²SCAN single point, 4 runs (112 atoms, 54 k-points, spin-polarised, cell with vacuum): 14 to 21 min each on 32 vCPUs (Intel Xeon), summing to 70 min.", "r²SCAN relaxation in a fixed cell, 10 runs (spin-polarised, cell with vacuum): from 97 s (42 atoms, 16 k-points, 6 steps) to 9.0 min (70 atoms, 42 k-points, 6 steps) on 16 vCPUs, summing to 42 min.", "r²SCAN relaxation in a fixed cell, 2 runs (112 atoms, 24 k-points, spin-polarised, cell with vacuum, 5 steps): 9.5 to 20 min each on 32 vCPUs.", "HSE06 single point with band energies (14 atoms, 60 k-points, bands at 5 k-points, spin-polarised): 41 s on 16 vCPUs (AMD EPYC).", "r²SCAN single point with band energies (14 atoms, 60 k-points, bands at 1 k-point, spin-polarised): 17 s on 4 vCPUs (AMD EPYC).", "r²SCAN single point with band energies, 2 runs (spin-polarised): 13 s (14 atoms, 128 k-points, bands at 1 k-point) and 11 min (70 atoms, 90 k-points, bands at 29 k-points, cell with vacuum) on 16 vCPUs (AMD EPYC).", "HSE06 single point, 4 runs (spin-polarised, cell with vacuum): from 5.7 min (42 atoms, 16 k-points) to 23 min (70 atoms, 8 k-points) on 16 vCPUs (AMD EPYC), summing to 67 min.", "r²SCAN single point (112 atoms, 15 k-points, spin-polarised, cell with vacuum): 89 min on 16 vCPUs (AMD EPYC).", "Together these used 136 vCPU-hours.", "These runs were for 4 cuts of its faces together."]}}